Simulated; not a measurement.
{"title": "Electromigration barriers: the Si vacancy on PdSi(001)", "crystal": {"formula": "PdSi", "structure": "MnP type", "space group": "Pnma (62)", "r²SCAN conventional cell's edges in Å, and its angles": [5.583, 3.45, 6.13, 90.0, 90.0, 90.0]}, "face": "An ideal cut, bare and relaxed, with no search for a reconstruction or segregation. It has Si outermost. Of this plane's 4 ideal cuts it's the lowest in r²SCAN, at the exact composition. Those cuts are all between whole layers. A face with only part of its top layer wasn't among them, and can be lower.", "method": "Plane-wave PAW DFT, in a periodic slab of 156 atoms, 9.1 Å thick, with its lowest layers held, about 15 Å of vacuum and a dipole correction, at the perfect crystal's lattice at 0 K, with no spin–orbit coupling or zero-point energy. The learned potential PET-MAD proposed the starting structures, and gives none of the values. Structures and vibrations are r²SCAN's, without spin, with 0.25 eV of Gaussian smearing and k-points about 0.21 Å⁻¹ apart. Energies are single points on an interpolated mesh that is twice as fine, extrapolated from 0.15 eV of smearing to none, each with a search for lower electronic and magnetic states at 0.30 Å⁻¹. PBEsol and RPBE take those structures, scaled to their own volumes of the crystal. The smooth cutoff's middle is 390 eV in r²SCAN and 360 eV in the others. In our usual cell, of 78 sites, the defect came too near its own image, so the whole search was repeated in this wider one. Forms or routes that had seemed lower in a narrower cell were then tried in this one by DFT, where they fitted, which gave nothing lower by over 0.03 eV (in runs that aren't listed here). The runs below include every cell's, and our tests of size began from the usual cells. The chemical potentials come from a bulk cell of 96 sites. The vibrations of form 2, form 3, the saddle of hop 8, the saddle of hop 9, the saddle of hop 10, the saddle of hop 13, the saddle of hop 14, the saddle of hop 15 and the saddle of hop 17 were run separately, in 198 minutes on an H100, and aren't among its listed runs.", "lab_check": "This method missed its lab check. The main method differed from 11 measured barriers of a metal's own adatom, on faces of Al, Cu, Ir, Rh and W, by 22% on average (9 too high), and gave no value for 1 more. Our limit for passing is 20%. Vacancies, formation energies and compounds' faces are unchecked.", "our_tests": "In r²SCAN, on pure metals, larger slabs moved 47 defects' easiest barriers on average by 5% of their mean size (0.29 eV at most, and 8 by over 10%), their formation energies by 10% (0.22 eV, and 22), and 39 activation energies by 4% (0.28 eV, and 7). Denser k-points moved barriers and activation energies by under 1% on average, and δD's prefactor by up to twofold. Compounds' faces weren't tested so. A search can miss a lower form or route. ", "about": "As this defect travels it carries 1 Si atom the other way. A migration barrier is the highest saddle of the lowest route found on which the defect advances without end, over the lowest form that has the same atoms, which needn't lie on that route. How much it carries depends on its number too, so the activation energy adds its formation energy, with atoms taken from or given to the bulk. That is an effective energy at 300 °C, with the chemical potentials that the bulk's single defects set at the exact composition. δD is its number per area in equilibrium, with its vibrations' entropy, times its diffusion coefficient and an atom's volume, on a terrace with no steps or thermal expansion. Neither δD nor the activation energy is given where it forms for under 0.15 eV in this slab, since a face with so cheap a defect wouldn't stay as it was cut. Rates are from classical harmonic transition-state theory, with the forms in equilibrium with each other, and are poor for barriers under about 0.15 eV. All methods use r²SCAN's vibrations of all the free atoms, in which any mode under 0.6 THz counts as that, but for a saddle's unstable one. Diffusion is that of a walk on the listed hops. A hop with no prefactor of its own takes that of r²SCAN's limiting one, and a form with no vibrations of its own takes the entropy of r²SCAN's lowest. The walk's count of parallel paths can be threefold off. The temperatures stand for a working chip, an accelerated test and the hottest step in making its wiring, at zero pressure. The current's force isn't calculated here. Lengths are in Å, volumes in Å³, charges in e and moments in μB. Bader charges are rough, and are left out where the program found their basins unstable. In r²SCAN the Si vacancy on (001) rests at 0 K as 2 × Si vacancy and Si adatom, which is 0.12 eV lower, and its barrier counts from there.", "search": {"about": "The potential tried hops of near atoms of either element into an empty site, and of two in a chain where one alone fell back. The defect had to stay within about 5 Å across, with at most three further misplaced atoms or empty sites, and no deeper than 1.6 Å. That width left out its displaced neighbours. A second search, from another seed, went on from the first. It sought no saddle over 7 eV. r²SCAN screened the likely hops by single points, and refined the lowest routes by climbing-image elastic bands.", "on the potential": {"forms": 165, "elastic bands": 1302}, "in r²SCAN": {"single points": 79, "relaxations": 27, "elastic bands": 32}}, "supercell": [[10.3501, -11.1664, 0.0], [10.3501, 11.1664, 0.0], [0.0, 0.0, 24.0]], "top layers of the clean face, in r²SCAN": {"Si": {"mean Bader charge": 0.24}, "Pd": {"mean Bader charge": -0.54}}, "forms, with energies over each method's lowest": [{"form": 1, "energy, eV": {"r²SCAN": 0.0, "PBEsol": 0.16, "RPBE": 0.02}, "in r²SCAN": {"parts": [{"part": "Si vacancy", "site's depth under the top": 0.0, "neighbours": {"Pd": "1 at 2.35, 1 at 2.74", "Si": "1 at 2.53, 1 at 2.68"}, "neighbours in the perfect cell": {"Pd": "1 at 2.46, 1 at 2.55", "Si": "2 at 2.48"}, "neighbours' mean Bader charges": {"Pd": -0.59, "Si": 0.34}}, {"part": "Si vacancy", "site's depth under the top": 0.0, "neighbours": {"Pd": "1 at 2.33, 1 at 2.77", "Si": "1 at 2.48, 1 at 2.69"}, "neighbours in the perfect cell": {"Pd": "1 at 2.46, 1 at 2.55", "Si": "2 at 2.48"}, "neighbours' mean Bader charges": {"Pd": -0.59, "Si": 0.31}}, {"part": "Si adatom", "straight beneath": "no atom", "neighbours": {"Si": "1 at 2.29, 1 at 2.36, 1 at 2.41", "Pd": "1 at 2.87"}, "Bader charge": 0.18}], "the parts' distances from each other": [5.58, 3.77, 7.97], "other atoms far off any site, with that distance": [["Si", 1.88], ["Si", 1.29], ["Si", 0.95], ["Si", 0.9], ["Si", 0.87], ["Si"]], "structure": {"elements, in order": "Si36Pd36Si47Pd36", "positions": [[11.2126, -6.5655, 6.5], [11.2126, -9.3571, 8.6793], [12.9377, -7.3925, 9.5653], [4.3126, 4.6009, 6.5], [4.3126, 1.8093, 8.6793], [6.0376, 3.7739, 9.5653], [7.7626, -0.9823, 6.5], [7.7626, -3.7739, 8.6793], [9.4876, -1.8093, 9.5653], [7.7626, 4.6009, 6.5], [7.7626, 1.8093, 8.6793], [9.4876, 3.7739, 9.5653], [18.1127, -0.9823, 6.5], [7.7626, 7.3925, 8.6793], [9.4876, 9.3571, 9.5653], [11.2126, -0.9823, 6.5], [11.2126, -3.7739, 8.6793], [12.9377, -1.8093, 9.5653], [11.2126, 4.6009, 6.5], [11.2126, 1.8093, 8.6793], [12.9377, 3.7739, 9.5653], [11.2126, 10.1841, 6.5], [11.2126, 7.3925, 8.6793], [2.5875, -1.8093, 9.5653], [14.6627, -0.9823, 6.5], [14.6627, -3.7739, 8.6793], [16.3877, -1.8093, 9.5653], [14.6627, 4.6009, 6.5], [14.6627, 1.8093, 8.6793], [16.3877, 3.7739, 9.5653], [4.3126, -0.9823, 6.5], [4.3126, -3.7739, 8.6793], [6.0376, -1.8093, 9.5653], [7.7626, -6.5655, 6.5], [18.1127, 1.8093, 8.6793], [9.4876, -7.3925, 9.5653], [12.9377, -8.3583, 7.2284], [2.5875, 0.0165, 7.9509], [0.8625, -0.0165, 10.2937], [6.0376, 2.8081, 7.2284], [6.0376, 0.0165, 7.9509], [4.3126, -0.0165, 10.2937], [9.4876, -2.7751, 7.2284], [9.4876, -5.5667, 7.9509], [7.7626, -5.5997, 10.2937], [9.4876, 2.8081, 7.2284], [9.4876, 0.0165, 7.9509], [7.7626, -0.0165, 10.2937], [9.4876, 8.3913, 7.2284], [9.4876, 5.5997, 7.9509], [7.7626, 5.5667, 10.2937], [12.9377, -2.7751, 7.2284], [12.9377, -5.5667, 7.9509], [11.2126, -5.5997, 10.2937], [12.9377, 2.8081, 7.2284], [12.9377, 0.0165, 7.9509], [11.2126, -0.0165, 10.2937], [2.5875, -2.7751, 7.2284], [12.9377, 5.5997, 7.9509], [11.2126, 5.5667, 10.2937], [16.3877, -2.7751, 7.2284], [6.0376, 5.5997, 7.9509], [14.6627, -5.5997, 10.2937], [16.3877, 2.8081, 7.2284], [16.3877, 0.0165, 7.9509], [14.6627, -0.0165, 10.2937], [6.0376, -2.7751, 7.2284], [6.0376, -5.5667, 7.9509], [14.6627, 5.5667, 10.2937], [9.4876, -8.3583, 7.2284], [19.8377, 0.0165, 7.9509], [18.1127, -0.0165, 10.2937], [2.5853, 0.9431, 11.8136], [11.2041, -6.7081, 12.67], [14.7052, -6.9973, 15.1111], [6.0375, 1.0061, 11.7755], [4.2894, 4.6244, 12.6161], [4.1899, 1.1889, 14.7409], [5.7309, 2.3015, 16.0232], [9.4811, -4.6569, 11.7802], [7.8226, -1.042, 12.6435], [8.5353, -3.7648, 15.3596], [9.8219, -1.7832, 15.6222], [9.4927, 0.961, 11.738], [7.8241, 4.5346, 12.6749], [7.8467, 1.9302, 14.9197], [9.469, 3.541, 15.5587], [9.4854, 6.4976, 11.7346], [18.045, -1.1116, 12.774], [7.7616, 7.4546, 14.6761], [9.293, 9.0081, 15.5633], [12.9263, -4.6157, 11.8079], [11.2194, -0.9727, 12.7165], [11.1105, -3.8534, 14.847], [12.2231, -1.6057, 15.6569], [12.9377, 0.9511, 11.7322], [11.2319, 4.6603, 12.665], [11.2874, 2.0043, 15.0257], [13.174, 3.5398, 15.534], [12.9681, 6.5136, 11.7676], [11.162, 10.1311, 12.5755], [11.1396, 7.4553, 14.9693], [2.5632, -2.1813, 15.5907], [16.3919, -4.5778, 11.7366], [14.6473, -0.9505, 12.7237], [13.0575, -3.7316, 16.2631], [14.7982, -4.1197, 14.8301], [16.4143, 1.0026, 11.7558], [14.6984, 4.4366, 12.8011], [14.6842, 1.9429, 14.6692], [18.2726, 1.7058, 14.8753], [6.0351, -4.5437, 11.759], [4.3182, -0.9863, 12.7925], [4.2495, -3.7648, 14.9848], [6.3478, -2.9946, 15.6642], [9.4567, -10.2705, 11.7488], [7.7185, -6.4945, 12.7174], [21.4178, 1.7787, 14.76], [9.52, -7.7861, 15.6001], [11.2449, -8.4163, 10.9982], [13.0543, -8.4523, 13.4563], [2.3094, -0.0919, 14.2104], [4.3088, 2.7531, 11.0006], [5.9288, 2.8709, 13.3991], [6.2907, 0.1295, 14.0493], [7.7703, -2.8156, 10.9779], [9.5314, -2.7562, 13.234], [9.575, -5.667, 14.1797], [7.7281, 2.775, 11.009], [9.6096, 2.8675, 13.1791], [9.3903, 0.1277, 14.1092], [7.7164, 8.3604, 10.9866], [9.5682, 8.3552, 13.1602], [9.471, 5.6221, 14.1674], [11.2752, -2.803, 11.012], [13.0675, -2.7748, 13.4596], [12.7792, -5.6041, 14.1016], [11.2055, 2.7736, 10.9158], [12.8073, 2.8388, 13.1585], [12.9264, 0.1523, 14.1317], [11.2369, 8.333, 10.925], [2.5619, -2.7505, 13.1971], [13.0282, 5.6234, 14.1633], [14.6076, -2.8041, 10.9976], [16.2193, -2.7762, 13.3476], [6.1949, 5.6449, 14.0593], [14.7005, 2.786, 10.9946], [16.5767, 2.8303, 13.36], [16.3632, 0.1471, 14.0235], [4.3154, -2.795, 10.9661], [6.0278, -2.6571, 13.284], [5.916, -5.4164, 13.9988], [18.0836, 2.7795, 10.9314], [9.3591, -8.3747, 13.1448], [19.8411, -0.1062, 14.1422]]}}}, {"form": 2, "energy, eV": {"r²SCAN": 0.09, "PBEsol": 0.0, "RPBE": 0.0}, "in r²SCAN": {"parts": [{"part": "Si vacancy", "site's depth under the top": 0.7}, {"part": "Si vacancy", "site's depth under the top": 0.0}, {"part": "Si adatom", "height over the top": 0.59, "straight beneath": "Pd, 5.9 down", "neighbours": {"Si": "2 at 2.38, 1 at 2.55", "Pd": "1 at 2.66, 1 at 2.77"}}], "the parts' distances from each other": [2.48, 4.3, 4.08], "other atoms far off any site, with that distance": [["Si", 1.66], ["Si", 1.5], ["Si", 1.42], ["Si", 0.84], ["Si", 0.62]], "its vibrations' entropy over form 1's, in k": 1.1, "its share of these defects at 300 °C": 0.23}}, {"form": 3, "energy, eV": {"r²SCAN": 0.12, "PBEsol": 0.33, "RPBE": 0.1}, "in r²SCAN": {"parts": [{"part": "Si vacancy", "site's depth under the top": 0.7}], "other atoms far off any site, with that distance": [["Si", 1.84], ["Si", 1.83], ["Si", 1.8], ["Si", 1.24], ["Si"], ["Si", 1.14], ["Si", 0.89], ["Si"]], "its vibrations' entropy over form 1's, in k": 1.9, "its share of these defects at 300 °C": 0.27}}, {"form": 4, "energy, eV": {"r²SCAN": 0.21, "PBEsol": 0.54, "RPBE": 0.15}, "in r²SCAN": {"parts": [{"part": "Si vacancy", "site's depth under the top": 0.7}, {"part": "Si vacancy", "site's depth under the top": 0.0}, {"part": "Si adatom", "height over the top": 0.72, "straight beneath": "no atom", "neighbours": {"Si": "1 at 2.30, 1 at 2.37, 1 at 2.45", "Pd": "1 at 2.81"}}], "the parts' distances from each other": [6.55, 6.0, 3.82], "other atoms far off any site, with that distance": [["Si", 1.89], ["Si", 1.85], ["Si", 1.2], ["Si", 1.16], ["Si", 0.88], ["Si", 0.82]]}}, {"form": 5, "energy, eV": {"r²SCAN": 0.32, "PBEsol": 0.29, "RPBE": 0.35}, "in r²SCAN": {"parts": [{"part": "Si vacancy", "site's depth under the top": 0.0}], "other atoms far off any site, with that distance": [["Si", 1.96], ["Si", 1.85], ["Si", 1.07], ["Si", 1.04], ["Si", 0.99], ["Si", 0.85], ["Si", 0.6]]}}, {"form": 6, "energy, eV": {"r²SCAN": 0.35, "PBEsol": 0.5, "RPBE": 0.5}, "in r²SCAN": {"parts": [{"part": "Si vacancy", "site's depth under the top": 0.0}, {"part": "Si vacancy", "site's depth under the top": 0.0}, {"part": "Si adatom", "height over the top": 0.3, "straight beneath": "no atom", "neighbours": {"Si": "2 at 2.34, 1 at 2.48", "Pd": "1 at 2.56, 1 at 2.76"}}], "dumbbell": "Si and Si share Si's site, 2.33 Å apart.", "the parts' distances from each other": [6.56, 3.48, 3.9], "other atoms far off any site, with that distance": [["Si", 1.81], ["Si", 1.07], ["Si", 0.92], ["Si"]]}}, {"form": 7, "energy, eV": {"r²SCAN": 0.4, "PBEsol": 0.53, "RPBE": 0.56}, "in r²SCAN": {"parts": [{"part": "Si vacancy", "site's depth under the top": 0.0}, {"part": "Si vacancy", "site's depth under the top": 0.0}, {"part": "Si adatom", "height over the top": 0.22, "straight beneath": "no atom", "neighbours": {"Si": "2 at 2.34, 1 at 2.52", "Pd": "1 at 2.52, 1 at 2.73"}}], "dumbbell": "Si and Si share Si's site, 2.35 Å apart.", "the parts' distances from each other": [6.56, 3.87, 3.45], "other atoms far off any site, with that distance": [["Si", 1.81], ["Si", 1.15], ["Si", 0.88], ["Si"]]}}, {"form": 8, "energy, eV": {"r²SCAN": 0.43, "RPBE": 0.5}, "in r²SCAN": {"parts": [{"part": "Si vacancy", "site's depth under the top": 0.0}, {"part": "Si vacancy", "site's depth under the top": 0.0}, {"part": "Si adatom", "height over the top": 0.28, "straight beneath": "no atom", "neighbours": {"Si": "2 at 2.34, 1 at 2.50", "Pd": "1 at 2.54, 1 at 2.75"}}], "dumbbell": "Si and Si share Si's site, 2.34 Å apart.", "the parts' distances from each other": [6.56, 3.87, 3.5], "other atoms far off any site, with that distance": [["Si", 1.86], ["Si", 1.56], ["Si", 1.08], ["Si", 1.01], ["Si"], ["Si", 0.61]]}}, {"form": 9, "energy, eV": {"r²SCAN": 0.44, "RPBE": 0.6}, "in r²SCAN": {"parts": [{"part": "Si vacancy", "site's depth under the top": 0.0}], "other atoms far off any site, with that distance": [["Si", 1.75], ["Si", 1.46], ["Si", 1.24], ["Si", 0.94], ["Si", 0.91], ["Si", 0.86], ["Si", 0.6]]}}, {"form": 10, "energy, eV": {"r²SCAN": 0.52, "PBEsol": 0.79, "RPBE": 0.64}, "in r²SCAN": {"parts": [{"part": "Si vacancy", "site's depth under the top": 0.0}], "other atoms far off any site, with that distance": [["Si", 1.81], ["Si", 1.72], ["Si", 0.99], ["Si", 0.86], ["Si", 0.65]]}}, {"form": 11, "energy, eV": {"r²SCAN": 0.54, "PBEsol": 0.87, "RPBE": 0.62}, "in r²SCAN": {"parts": [{"part": "Si vacancy", "site's depth under the top": 0.0}], "other atoms far off any site, with that distance": [["Si", 1.78], ["Si", 1.64], ["Si", 1.2], ["Si", 1.01], ["Si", 0.78], ["Si"]]}}, {"form": 12, "energy, eV": {"r²SCAN": 0.62, "PBEsol": 1.0, "RPBE": 0.79}, "in r²SCAN": {"parts": [{"part": "Si vacancy", "site's depth under the top": 0.0}], "other atoms far off any site, with that distance": [["Si", 1.08], ["Si", 1.03], ["Si", 1.03], ["Si", 0.94], ["Si", 0.77], ["Si"]]}}, {"form": 13, "energy, eV": {"r²SCAN": 0.63, "PBEsol": 0.84, "RPBE": 0.76}, "in r²SCAN": {"parts": [{"part": "Si vacancy", "site's depth under the top": 0.0}, {"part": "Si vacancy", "site's depth under the top": 0.0}, {"part": "Si adatom", "height over the top": 0.14, "straight beneath": "no atom", "neighbours": {"Si": "1 at 2.31, 1 at 2.34, 1 at 2.58", "Pd": "1 at 2.46, 1 at 2.67"}}], "dumbbell": "Si and Si share Si's site, 2.31 Å apart.", "the parts' distances from each other": [5.58, 3.46, 4.75], "other atoms far off any site, with that distance": [["Si", 1.71], ["Si", 1.18], ["Si", 1.06], ["Si", 0.84], ["Si", 0.82], ["Si", 0.62]]}}, {"form": 14, "energy, eV": {"r²SCAN": 0.64, "PBEsol": 0.52, "RPBE": 0.6}, "in r²SCAN": {"parts": [{"part": "Si vacancy", "site's depth under the top": 0.0}], "other atoms far off any site, with that distance": [["Si", 1.88], ["Si", 1.84], ["Si", 1.28], ["Si", 1.1], ["Si", 0.94], ["Si", 0.75], ["Si", 0.69]]}}, {"form": 15, "energy, eV": {"r²SCAN": 0.65, "PBEsol": 0.72, "RPBE": 0.72}, "in r²SCAN": {"parts": [{"part": "Si vacancy", "site's depth under the top": 0.0}], "other atoms far off any site, with that distance": [["Si", 1.84], ["Si", 1.07], ["Si", 1.01], ["Si", 0.97], ["Si", 0.82], ["Si", 0.77]]}}, {"form": 16, "energy, eV": {"r²SCAN": 0.65, "PBEsol": 0.89}, "in r²SCAN": {"parts": [{"part": "Si vacancy", "site's depth under the top": 0.0}], "other atoms far off any site, with that distance": [["Si", 1.77], ["Si", 1.54], ["Si", 1.05], ["Si", 1.02], ["Si", 0.65], ["Si", 0.61]]}}, {"form": 17, "energy, eV": {"PBEsol": 0.78, "RPBE": 0.81}, "in r²SCAN": {"parts": [{"part": "Si vacancy", "site's depth under the top": 0.0}], "other atoms far off any site, with that distance": [["Si", 1.8], ["Si", 1.01], ["Si", 0.93], ["Si", 0.65], ["Si", 0.61]]}}, {"form": 18, "energy, eV": {"PBEsol": 1.05, "RPBE": 0.79}, "in r²SCAN": {"parts": [{"part": "Si vacancy", "site's depth under the top": 0.0}], "other atoms far off any site, with that distance": [["Si", 1.22], ["Si", 1.08], ["Si", 1.02], ["Si", 0.89], ["Si", 0.63]]}}, {"form": 19, "energy, eV": {"r²SCAN": 0.7, "PBEsol": 1.02, "RPBE": 0.86}, "in r²SCAN": {"parts": [{"part": "Si vacancy", "site's depth under the top": 0.0}], "other atoms far off any site, with that distance": [["Si", 1.4], ["Si", 1.23], ["Si", 1.06], ["Si", 0.83], ["Si", 0.75]]}}, {"form": 20, "energy, eV": {"r²SCAN": 0.82, "PBEsol": 0.82, "RPBE": 0.94}, "in r²SCAN": {"parts": [{"part": "Si vacancy", "site's depth under the top": 0.0}], "other atoms far off any site, with that distance": [["Si", 1.84], ["Si", 0.84], ["Si", 0.84], ["Si", 0.76], ["Si", 0.76]]}}, {"form": 21, "energy, eV": {"r²SCAN": 0.95, "PBEsol": 0.82, "RPBE": 0.99}, "in r²SCAN": {"parts": [{"part": "Si vacancy", "site's depth under the top": 0.0}], "other atoms far off any site, with that distance": [["Si", 1.83], ["Si", 0.81], ["Si", 0.8]]}}], "hops, with energies likewise": [{"hop": 1, "from form": 6, "to form": 8, "moves": ["Si goes 1.48 Å, from Si's site to off the sites"], "saddle, eV": {"r²SCAN": 0.53, "PBEsol": 0.74, "RPBE": 0.63}}, {"hop": 2, "from form": 4, "to form": 3, "moves": ["Si goes 2.6 Å, from Si's site to Si's site", "Si goes 2.08 Å, from Si's site to off the sites", "Si goes 1.83 Å, from off the sites to Si's site", "Si goes 1.11 Å, from Si's site to off the sites"], "saddle, eV": {"r²SCAN": 0.58, "PBEsol": 0.82, "RPBE": 0.55}}, {"hop": 3, "from form": 16, "to form": 8, "moves": ["Si goes 1.45 Å, from Si's site to off the sites"], "saddle, eV": {"r²SCAN": 0.66, "PBEsol": 0.95, "RPBE": 0.74}}, {"hop": 4, "from form": 9, "to form": 10, "moves": ["Si goes 1.32 Å, from off the sites to Si's site"], "saddle, eV": {"r²SCAN": 0.66, "PBEsol": 0.91, "RPBE": 0.79}}, {"hop": 5, "from form": 1, "to form": 5, "moves": ["Si goes 2.73 Å", "Si goes 2.3 Å, from Si's site to Si's site", "Si goes 1.23 Å"], "saddle, eV": {"RPBE": 0.77}}, {"hop": 6, "from form": 9, "to form": 13, "moves": ["Si goes 1.41 Å, from off the sites to Si's site", "Si goes 1.39 Å, from Si's site to off the sites"], "saddle, eV": {"r²SCAN": 0.74, "PBEsol": 0.96, "RPBE": 0.87}}, {"hop": 7, "from form": 15, "to form": 5, "moves": ["Si goes 1.64 Å, from Si's site to off the sites", "Si goes 1.29 Å, from off the sites to Si's site"], "saddle, eV": {"r²SCAN": 0.76, "PBEsol": 0.81, "RPBE": 0.79}}, {"hop": 8, "from form": 18, "to form": 10, "moves": ["Si goes 1.64 Å, from Si's site to off the sites"], "saddle, eV": {"r²SCAN": 0.83, "RPBE": 0.91}, "r²SCAN Vineyard prefactor from form 1, THz": 4.3, "note": "To within 0.15 Å, its saddle is also that of hop 9, and they share its rate in the diffusion."}, {"hop": 9, "from form": 18, "to form": 11, "moves": ["Si goes 1.57 Å, from Si's site to off the sites"], "saddle, eV": {"r²SCAN": 0.83, "RPBE": 0.91}, "r²SCAN Vineyard prefactor from form 1, THz": 4.4, "note": "To within 0.15 Å, its saddle is also that of hop 8, and they share its rate in the diffusion."}, {"hop": 10, "from form": 20, "to form": 7, "moves": ["Si goes 2.05 Å, from Si's site to off the sites", "Si goes 1.5 Å, from Si's site to off the sites"], "saddle, eV": {"r²SCAN": 0.91, "PBEsol": 0.79, "RPBE": 0.99}, "r²SCAN Vineyard prefactor from form 1, THz": 910.0, "note": "To within 0.15 Å, its saddle is also that of hop 11, and they share its rate in the diffusion."}, {"hop": 11, "from form": 20, "to form": 6, "moves": ["Si goes 2.08 Å, from Si's site to off the sites", "Si goes 1.58 Å, from Si's site to off the sites"], "saddle, eV": {"r²SCAN": 0.91, "PBEsol": 0.79, "RPBE": 0.99}, "note": "To within 0.15 Å, its saddle is also that of hop 10, and they share its rate in the diffusion."}, {"hop": 12, "from form": 21, "to form": 17, "moves": ["Si goes 0.84 Å, from Si's site to off the sites", "Si goes 0.79 Å", "Si goes 0.71 Å"], "saddle, eV": {"r²SCAN": 0.96, "PBEsol": 0.82, "RPBE": 0.99}, "note": "To within 0.15 Å, its saddle is also that of hop 13, and they share its rate in the diffusion."}, {"hop": 13, "from form": 21, "to form": 11, "moves": ["Si goes 1.4 Å, from Si's site to off the sites", "Si goes 1.44 Å, from Si's site to off the sites"], "saddle, eV": {"r²SCAN": 0.96, "PBEsol": 0.82, "RPBE": 0.99}, "r²SCAN Vineyard prefactor from form 1, THz": 860.0, "note": "To within 0.15 Å, its saddle is also that of hop 12, and they share its rate in the diffusion."}, {"hop": 14, "from form": 16, "to form": 20, "moves": ["Si goes 0.97 Å, from off the sites to Si's site"], "saddle, eV": {"r²SCAN": 0.99, "PBEsol": 1.1, "RPBE": 1.02}, "r²SCAN Vineyard prefactor from form 1, THz": 460.0}, {"hop": 15, "from form": 19, "to form": 13, "moves": ["Si goes 1.74 Å, from Si's site to off the sites"], "saddle, eV": {"r²SCAN": 1.0, "PBEsol": 1.27, "RPBE": 1.09}, "r²SCAN Vineyard prefactor from form 1, THz": 29.0}, {"hop": 16, "from form": 12, "to form": 17, "moves": ["Si goes 1.87 Å, from Si's site to off the sites"], "saddle, eV": {"r²SCAN": 0.99, "PBEsol": 1.29, "RPBE": 1.09}}, {"hop": 17, "from form": 4, "to form": 15, "moves": ["Si goes 3.39 Å, from Si's site to Si's site", "Si goes 2.21 Å, from Si's site to Si's site", "Si goes 2.17 Å, from Si's site to off the sites", "Si goes 2.11 Å, from off the sites to Si's site", "Si goes 1.84 Å, from off the sites to Si's site"], "saddle, eV": {"r²SCAN": 1.01, "PBEsol": 1.34, "RPBE": 0.91}, "r²SCAN Vineyard prefactor from form 1, THz": 140.0}, {"hop": 18, "from form": 15, "to form": 14, "moves": ["Si goes 1.63 Å, from Si's site to off the sites", "Si goes 1.41 Å, from Si's site to off the sites"], "saddle, eV": {"r²SCAN": 1.02, "PBEsol": 0.98, "RPBE": 1.01}}, {"hop": 19, "from form": 19, "to form": 7, "moves": ["Si goes 1.99 Å, from Si's site to off the sites"], "saddle, eV": {"r²SCAN": 1.07, "PBEsol": 1.27}, "r²SCAN Vineyard prefactor from form 1, THz": 74.0}, {"hop": 20, "from form": 3, "to form": 14, "moves": ["Si goes 3.45 Å, from off the sites to Si's site", "Si goes 1.12 Å, from off the sites to Si's site"], "r²SCAN Vineyard prefactor from form 1, THz": 76.0}], "directions": {"along [010]": {"the hops in one period of r²SCAN's route, each in some orientation and sense": [19, 10, 11, 1, 3, 14, 10, 19, 15, 6, 4, 8, 9, 13, 13, 9, 8, 4, 6, 15], "limiting hop": {"r²SCAN": 19, "PBEsol": 15, "RPBE": 20}, "migration barrier, eV": {"r²SCAN": 1.07, "PBEsol": 1.27}, "form 1 isn't on this route, whose barrier from its own lowest form is, in eV": {"r²SCAN": 0.72, "PBEsol": 0.77}, "each method's limiting saddle over the plain Si vacancy on (001), eV": {"r²SCAN": 0.95, "PBEsol": 0.94, "RPBE": 1.07}, "limiting saddle, in r²SCAN": {"moving atoms": [{"element": "Si", "off the straight line": 0.1, "neighbours": {"Si": "1 at 2.38", "Pd": "1 at 2.43, 1 at 2.52"}, "Bader charge": 0.35}], "structure": {"elements, in order": "Si36Pd36Si47Pd36", "positions": [[11.2126, -6.5655, 6.5], [11.2126, -9.3571, 8.6793], [12.9377, -7.3925, 9.5653], [4.3126, 4.6009, 6.5], [4.3126, 1.8093, 8.6793], [6.0376, 3.7739, 9.5653], [7.7626, -0.9823, 6.5], [7.7626, -3.7739, 8.6793], [9.4876, -1.8093, 9.5653], [7.7626, 4.6009, 6.5], [7.7626, 1.8093, 8.6793], [9.4876, 3.7739, 9.5653], [18.1127, -0.9823, 6.5], [7.7626, 7.3925, 8.6793], [9.4876, 9.3571, 9.5653], [11.2126, -0.9823, 6.5], [11.2126, -3.7739, 8.6793], [12.9377, -1.8093, 9.5653], [11.2126, 4.6009, 6.5], [11.2126, 1.8093, 8.6793], [12.9377, 3.7739, 9.5653], [11.2126, 10.1841, 6.5], [11.2126, 7.3925, 8.6793], [2.5875, -1.8093, 9.5653], [14.6627, -0.9823, 6.5], [14.6627, -3.7739, 8.6793], [16.3877, -1.8093, 9.5653], [14.6627, 4.6009, 6.5], [14.6627, 1.8093, 8.6793], [16.3877, 3.7739, 9.5653], [4.3126, -0.9823, 6.5], [4.3126, -3.7739, 8.6793], [6.0376, -1.8093, 9.5653], [7.7626, -6.5655, 6.5], [18.1127, 1.8093, 8.6793], [9.4876, -7.3925, 9.5653], [12.9377, -8.3583, 7.2284], [2.5875, 0.0165, 7.9509], [0.8625, -0.0165, 10.2937], [6.0376, 2.8081, 7.2284], [6.0376, 0.0165, 7.9509], [4.3126, -0.0165, 10.2937], [9.4876, -2.7751, 7.2284], [9.4876, -5.5667, 7.9509], [7.7626, -5.5997, 10.2937], [9.4876, 2.8081, 7.2284], [9.4876, 0.0165, 7.9509], [7.7626, -0.0165, 10.2937], [9.4876, 8.3913, 7.2284], [9.4876, 5.5997, 7.9509], [7.7626, 5.5667, 10.2937], [12.9377, -2.7751, 7.2284], [12.9377, -5.5667, 7.9509], [11.2126, -5.5997, 10.2937], [12.9377, 2.8081, 7.2284], [12.9377, 0.0165, 7.9509], [11.2126, -0.0165, 10.2937], [2.5875, -2.7751, 7.2284], [12.9377, 5.5997, 7.9509], [11.2126, 5.5667, 10.2937], [16.3877, -2.7751, 7.2284], [6.0376, 5.5997, 7.9509], [14.6627, -5.5997, 10.2937], [16.3877, 2.8081, 7.2284], [16.3877, 0.0165, 7.9509], [14.6627, -0.0165, 10.2937], [6.0376, -2.7751, 7.2284], [6.0376, -5.5667, 7.9509], [14.6627, 5.5667, 10.2937], [9.4876, -8.3583, 7.2284], [19.8377, 0.0165, 7.9509], [18.1127, -0.0165, 10.2937], [2.6004, 0.9243, 11.7725], [11.1629, -6.5721, 12.7191], [11.2117, -9.7988, 14.8716], [6.0578, 0.939, 11.78], [4.3489, 4.4973, 12.6934], [4.458, 1.8141, 14.7705], [6.2047, 3.3031, 15.545], [9.4808, -4.5879, 11.7604], [7.7527, -0.9723, 12.6994], [7.7131, -3.9081, 15.0606], [9.9318, -3.2987, 15.4787], [9.4736, 0.9925, 11.754], [7.8281, 4.6932, 12.7002], [8.3179, 2.0062, 15.3743], [10.0473, 3.6941, 15.6321], [9.4881, 6.5678, 11.7538], [18.0585, -1.0441, 12.6335], [7.0447, 7.4907, 15.3859], [9.0557, 8.8705, 15.4636], [12.9163, -4.6414, 11.8063], [11.1676, -1.0501, 12.7301], [12.2099, -3.7929, 15.5481], [13.4639, -1.8154, 15.6538], [12.9319, 0.952, 11.7583], [11.2648, 4.5925, 12.655], [11.2144, 1.7874, 14.5902], [12.5677, 3.7239, 15.5743], [12.9386, 6.5645, 11.7348], [11.2174, 10.2275, 12.7364], [11.0711, 7.5813, 14.9999], [2.5652, -2.1476, 15.5586], [16.3901, -4.6529, 11.787], [14.6484, -0.9723, 12.6861], [14.6848, -3.9099, 14.7635], [15.8818, -1.8756, 15.664], [16.3716, 0.955, 11.7507], [14.626, 4.6935, 12.6726], [14.3473, 1.9994, 15.2158], [16.3876, 3.3819, 15.6183], [6.0743, -4.707, 11.7831], [4.3669, -1.0935, 12.645], [4.3232, -3.7099, 14.9167], [6.1132, -2.1826, 15.5798], [9.4998, -10.1933, 11.814], [7.7217, -6.8484, 12.8894], [18.021, 1.9013, 14.6956], [12.1638, -7.6963, 15.4705], [11.2161, -8.3914, 11.0007], [12.9895, -8.4118, 13.2973], [2.7768, -0.0305, 14.1811], [4.3051, 2.7569, 10.9708], [6.1633, 2.8603, 13.1771], [5.9283, -0.0854, 14.1203], [7.7672, -2.808, 10.9326], [9.381, -2.7074, 13.2522], [9.3738, -5.5064, 13.9881], [7.7827, 2.7912, 10.9381], [9.418, 2.9063, 13.2353], [9.4784, 0.145, 14.0452], [7.7465, 8.3522, 10.9656], [9.5499, 8.4946, 13.1529], [9.7112, 5.6877, 14.1038], [11.2173, -2.8065, 10.9943], [12.9583, -2.738, 13.288], [12.9418, -5.6864, 14.1679], [11.2194, 2.7852, 10.9851], [13.037, 2.8607, 13.2168], [12.9214, 0.0845, 14.1481], [11.2294, 8.3672, 10.926], [2.5468, -2.7067, 13.1885], [12.9008, 5.7404, 14.127], [14.6359, -2.8109, 10.9724], [16.3263, -2.7747, 13.2426], [6.0521, 5.5346, 14.2059], [14.6394, 2.7776, 10.9181], [16.0938, 2.7999, 13.2418], [16.4652, 0.0108, 14.0845], [4.3252, -2.8226, 10.9498], [6.1232, -2.8067, 13.1955], [6.0589, -5.6264, 14.1911], [18.1019, 2.7742, 11.0136], [9.624, -8.4144, 13.4228], [19.6035, -0.0185, 14.1837]]}}}, "across [010]": {"the hops in one period of r²SCAN's route, each in some orientation and sense": [20, 18, 17, 2], "limiting hop": {"r²SCAN": 20, "PBEsol": 20, "RPBE": 20}, "form 1 isn't on this route, whose barrier from its own lowest form is, in eV": {"r²SCAN": 1.08, "PBEsol": 1.02, "RPBE": 1.07}, "limiting saddle, in r²SCAN": {"moving atoms": [{"element": "Si", "off the straight line": 0.29, "neighbours": {"Pd": "2 at 2.30", "Si": "1 at 2.82"}}, {"element": "Si", "off the straight line": 0.08, "neighbours": {"Si": "1 at 2.39, 1 at 2.44", "Pd": "1 at 2.47, 1 at 2.57"}, "Bader charge": 0.29}], "structure": {"elements, in order": "Si36Pd36Si47Pd36", "positions": [[11.2126, -6.5655, 6.5], [11.2126, -9.3571, 8.6793], [12.9377, -7.3925, 9.5653], [4.3126, 4.6009, 6.5], [4.3126, 1.8093, 8.6793], [6.0376, 3.7739, 9.5653], [7.7626, -0.9823, 6.5], [7.7626, -3.7739, 8.6793], [9.4876, -1.8093, 9.5653], [7.7626, 4.6009, 6.5], [7.7626, 1.8093, 8.6793], [9.4876, 3.7739, 9.5653], [18.1127, -0.9823, 6.5], [7.7626, 7.3925, 8.6793], [9.4876, 9.3571, 9.5653], [11.2126, -0.9823, 6.5], [11.2126, -3.7739, 8.6793], [12.9377, -1.8093, 9.5653], [11.2126, 4.6009, 6.5], [11.2126, 1.8093, 8.6793], [12.9377, 3.7739, 9.5653], [11.2126, 10.1841, 6.5], [11.2126, 7.3925, 8.6793], [2.5875, -1.8093, 9.5653], [14.6627, -0.9823, 6.5], [14.6627, -3.7739, 8.6793], [16.3877, -1.8093, 9.5653], [14.6627, 4.6009, 6.5], [14.6627, 1.8093, 8.6793], [16.3877, 3.7739, 9.5653], [4.3126, -0.9823, 6.5], [4.3126, -3.7739, 8.6793], [6.0376, -1.8093, 9.5653], [7.7626, -6.5655, 6.5], [18.1127, 1.8093, 8.6793], [9.4876, -7.3925, 9.5653], [12.9377, -8.3583, 7.2284], [2.5875, 0.0165, 7.9509], [0.8625, -0.0165, 10.2937], [6.0376, 2.8081, 7.2284], [6.0376, 0.0165, 7.9509], [4.3126, -0.0165, 10.2937], [9.4876, -2.7751, 7.2284], [9.4876, -5.5667, 7.9509], [7.7626, -5.5997, 10.2937], [9.4876, 2.8081, 7.2284], [9.4876, 0.0165, 7.9509], [7.7626, -0.0165, 10.2937], [9.4876, 8.3913, 7.2284], [9.4876, 5.5997, 7.9509], [7.7626, 5.5667, 10.2937], [12.9377, -2.7751, 7.2284], [12.9377, -5.5667, 7.9509], [11.2126, -5.5997, 10.2937], [12.9377, 2.8081, 7.2284], [12.9377, 0.0165, 7.9509], [11.2126, -0.0165, 10.2937], [2.5875, -2.7751, 7.2284], [12.9377, 5.5997, 7.9509], [11.2126, 5.5667, 10.2937], [16.3877, -2.7751, 7.2284], [6.0376, 5.5997, 7.9509], [14.6627, -5.5997, 10.2937], [16.3877, 2.8081, 7.2284], [16.3877, 0.0165, 7.9509], [14.6627, -0.0165, 10.2937], [6.0376, -2.7751, 7.2284], [6.0376, -5.5667, 7.9509], [14.6627, 5.5667, 10.2937], [9.4876, -8.3583, 7.2284], [19.8377, 0.0165, 7.9509], [18.1127, -0.0165, 10.2937], [2.5985, 0.9293, 11.7476], [11.1824, -6.6129, 12.7812], [11.2797, -9.3828, 14.7067], [6.0446, 0.9665, 11.7361], [4.4747, 4.566, 12.6009], [4.4235, 1.8397, 14.978], [6.3839, 3.2121, 15.5193], [9.4991, -4.5627, 11.7911], [7.7391, -0.9426, 12.6022], [7.7304, -3.9655, 14.847], [7.8765, -1.4589, 15.0526], [9.5119, 0.9592, 11.7774], [7.8611, 4.5666, 12.6625], [8.5299, 2.0576, 15.4079], [10.126, 3.7936, 15.6547], [9.4794, 6.5601, 11.7524], [18.0861, -0.992, 12.6916], [7.8219, 7.4345, 14.9343], [9.4347, 9.1259, 15.5532], [12.9113, -4.6522, 11.8533], [11.2342, -1.049, 12.7655], [11.1737, -5.0148, 15.1094], [14.5513, -1.5627, 15.0822], [12.9166, 0.9344, 11.7747], [11.2312, 4.6404, 12.6664], [11.2548, 1.7218, 14.7721], [12.5566, 3.7738, 15.5882], [12.9445, 6.5681, 11.731], [11.2313, 10.2005, 12.7042], [11.203, 7.556, 14.925], [2.6142, -2.0417, 15.5495], [16.403, -4.6254, 11.8095], [14.6248, -1.0107, 12.5891], [14.6633, -4.0917, 14.8345], [16.1566, -2.8865, 16.1526], [16.3664, 0.9683, 11.7189], [14.5951, 4.6566, 12.6437], [14.2691, 2.0702, 15.2225], [16.3853, 3.2913, 15.6109], [6.0556, -4.6322, 11.8107], [4.3295, -0.9982, 12.6463], [4.2609, -3.7003, 14.9227], [6.2312, -2.7176, 16.1366], [9.4895, -10.1835, 11.7794], [7.6262, -6.7637, 12.6981], [18.0018, 1.8168, 14.6665], [12.9091, -7.8787, 15.6099], [11.2147, -8.3829, 10.9964], [13.0666, -8.3767, 13.1922], [2.6837, 0.0263, 14.1599], [4.3247, 2.7648, 10.9229], [6.0734, 2.8504, 13.1698], [5.9291, 0.0833, 14.0343], [7.7436, -2.8225, 11.0048], [9.4206, -2.7063, 13.3858], [9.223, -5.5673, 14.0175], [7.8036, 2.7717, 10.9556], [9.5611, 2.8702, 13.2503], [9.4667, 0.1264, 14.1669], [7.7153, 8.3648, 10.9994], [9.4852, 8.4792, 13.1764], [9.5263, 5.7113, 14.1442], [11.2176, -2.8199, 11.0684], [12.9949, -2.8063, 13.4239], [13.1459, -5.7576, 14.177], [11.2275, 2.7857, 10.9642], [12.9593, 2.8696, 13.2161], [13.0451, 0.1173, 14.1838], [11.2101, 8.3681, 10.9542], [2.5986, -2.7042, 13.1756], [12.933, 5.7431, 14.1294], [14.6692, -2.8443, 11.0073], [16.3647, -2.8112, 13.4112], [6.2114, 5.4788, 14.1534], [14.6175, 2.7745, 10.9185], [16.1141, 2.8119, 13.21], [16.3736, 0.0552, 13.9928], [4.3596, -2.8098, 10.9869], [6.0345, -2.7852, 13.3877], [6.0068, -5.6836, 14.1351], [18.091, 2.7492, 10.9808], [9.4809, -8.3951, 13.3584], [19.8003, 0.0376, 14.1629]]}}}}, "in a cell of 78 sites, which isn't used": {"effective formation energy, eV": {"PBEsol": -1.07, "RPBE": -1.24}, "migration barrier, eV": {"along [010]": {"PBEsol": 0.63, "RPBE": 0.74}, "across [010]": {"RPBE": 0.75}}}, "in a cell of 104 sites, which isn't used": {"effective formation energy, eV": {"PBEsol": -1.18, "RPBE": -1.39}, "migration barrier, eV": {"along [010]": {"PBEsol": 0.44}, "across [010]": {"PBEsol": 0.72}}}, "for reference, copper's vacancy on (111), calculated alike": {"migration barrier, eV": {"r²SCAN": 0.74, "PBEsol": 0.75, "RPBE": 0.63}, "activation energy, with its formation, eV": {"r²SCAN": 1.61, "PBEsol": 1.68}}, "doubts": ["No wider cell was run, for its cost.", "In r²SCAN the Pd vacancy on (001) forms for under 0.15 eV, so in equilibrium this face wouldn't stay as it was cut.", "In r²SCAN the Si vacancy on (001) forms for under 0.15 eV, so in equilibrium this face wouldn't stay as it was cut.", "Some of these results are doubtful; see the notes after them."], "notes_on_the_results": {"doubts": ["The potential's search left paths untried or unsettled that might be lower.", "On the potential it also had a lower form that was too wide, deep or tangled to be followed.", "Its lowest form, or one on its route, disturbs atoms half a cell apart, and so feels its own image. A larger cell could change its energies by more than in our tests. ", "A proposed hop couldn't be followed between DFT's own forms, so a lower route may be missed.", "That may come from the cell, or from a form or route that one search missed.", "In r²SCAN the Pd adatom on (001) forms for under 0.15 eV, so in equilibrium this face wouldn't stay as it was cut.", "In r²SCAN the Si adatom on (001) forms for under 0.15 eV, so in equilibrium this face wouldn't stay as it was cut."]}, "run_times": ["r²SCAN relaxation of the crystal, and its stresses in each functional, in the DFT code (8 atoms): 150 s on 16 vCPUs (AMD EPYC).", "r²SCAN relaxation of the clean face in the DFT code (13 atoms): 15 s on 16 vCPUs (Intel Xeon).", "r²SCAN relaxation, 9 runs (77 to 155 atoms): 28 to 842 s each on 16 vCPUs (AMD EPYC, Intel Xeon).", "r²SCAN single point, with a search for lower electronic states, in the DFT code, 47 runs (77 to 156 atoms): 17 to 41 s each on one H100.", "PBEsol single point, with a search for lower electronic states, in the DFT code, 40 runs (78 to 155 atoms): 188 to 633 s each on 16 vCPUs (AMD EPYC, AMD EPYC 9755, Intel Xeon, Intel Xeon 6975P-C).", "RPBE single point, with a search for lower electronic states, in the DFT code, 39 runs (78 to 155 atoms): 231 to 553 s each on 16 vCPUs (AMD EPYC, AMD EPYC 9755, Intel Xeon, Intel Xeon 6975P-C).", "r²SCAN vibrations in the DFT code (78 atoms): 2,143 s on 16 vCPUs (Intel Xeon).", "search for forms and paths on a learned potential, 3 runs (77 to 155 atoms): 6,297 to 19,208 s each on 16 vCPUs (AMD EPYC).", "r²SCAN single points on proposed structures in the DFT code, 24 runs (77 to 155 atoms): 151 to 2,398 s each on 16 vCPUs (AMD EPYC, AMD EPYC 9755, Intel Xeon, Intel Xeon 6975P-C).", "r²SCAN climbing-image elastic band in the DFT code, 56 runs (77 to 155 atoms): 23 to 99 s each on one H100.", "r²SCAN relaxation, 54 runs (77 to 156 atoms): 9 to 29 s each on one H100.", "r²SCAN climbing-image elastic band in the DFT code, 11 runs (77 to 155 atoms): 465 to 16,347 s each on 16 vCPUs (AMD EPYC, Intel Xeon).", "PBEsol single point, with a search for lower electronic states, in the DFT code, 45 runs (77 to 156 atoms): 13 to 28 s each on one H100.", "RPBE single point, with a search for lower electronic states, in the DFT code, 46 runs (77 to 156 atoms): 13 to 28 s each on one H100.", "r²SCAN vibrations, for some of the atoms, in the DFT code, 40 runs (77 to 155 atoms): 94 to 259 s each on one H100.", "r²SCAN vibrations in the DFT code, 2 runs (104 to 156 atoms): 44 to 80 s each on one H100.", "r²SCAN single points on proposed structures in the DFT code, 4 runs (103 to 155 atoms): 15 to 21 s each on one H100.", "r²SCAN single point, with a search for lower electronic states, in the DFT code, 38 runs (155 atoms): 445 to 1,284 s each on 16 vCPUs (AMD EPYC, AMD EPYC 9755, Intel Xeon).", "r²SCAN vibrations, for some of the atoms, in the DFT code, 6 runs (155 atoms): 8,403 to 17,457 s each on 16 vCPUs (Intel Xeon).", "search for forms and paths on a learned potential (155 atoms): 6,607 s on 32 vCPUs (Intel Xeon).", "single point, with no result as it stopped with an error: 3 s on one H100."]}